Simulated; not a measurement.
{"formula": "SiO2", "space_group": "C222_1", "property": "point defect", "of": {"defect": "interstitial Cu"}, "method": {"name": "HSE06 supercell at one k-point, with the atoms held where r²SCAN left them after a search in PBEsol, and corrected for its size", "program": "VASP 6.6.1, with our DFT code for the band gap and the permittivities, and pydefect 0.10.1 for the correction"}, "notes": ["Charges from +3 to −1 were calculated, in a supercell of 48 atoms whose images lie 9.6 Å apart. There, at one mean-value k-point, away from Γ, VASP relaxed 15 defect structures with PBEsol, and then, with r²SCAN, the best at each charge that the defect held. A relaxation stops, often at its first step in the second functional, once it is predicted to gain under 4 meV more in the first or 8 meV in the second, and that gain is counted. One that runs out of steps may have up to 50 meV left. The size correction (after Kumagai and Oba) uses a static permittivity of 3.8 to 3.9 by axis.", "VASP then ran HSE06 on four of the defect's structures and on the perfect cell, with the atoms held. Those are the states that were stable in r²SCAN or might become so, with any other spin that lay lowest in PBEsol but that neither of the two could hold, and the hybrid hasn't tested any other charge. The valence-band top is the perfect cell's highest level, moved by r²SCAN's step from its k-point to the true top, and the gap of 7.5 eV is HSE06's by our DFT code.", "Each charge's spin was chosen at a k-point that splits degenerate levels, and in PBEsol unless another came close there, so a higher one may be the true one. Only its likeliest places were calculated, so a lower one may have been missed. Only the nearest neighbours are listed, so longer bonds may be left out.", "The remaining notes are on the crystal's structure and ground state.", "The gap in r²SCAN is typically 20 to 30% too narrow, by our tests."], "caution": "Some of these results are doubtful; see the notes after them.", "values": {"host_band_gap_eV": 7.49, "stable_charges": [2, 1, 0, -1], "transition_levels": [{"charges": "+2/+1", "above_valence_band_eV": 1.09, "below_conduction_band_eV": 6.4}, {"charges": "+1/0", "above_valence_band_eV": 5.42, "below_conduction_band_eV": 2.07}, {"charges": "0/-1", "above_valence_band_eV": 6.21, "below_conduction_band_eV": 1.28}]}, "structure": {"cell": {"a": 4.933, "b": 8.82, "c": 8.209}, "sites": [["Si", "8c", 0.0906, 0.1639, 0.4372], ["O", "4a", 0.809, 0, 0], ["O", "4b", 0, 0.1542, 0.25], ["O", "8c", 0.161, 0.2181, 0.9515]], "relaxed_in": "r²SCAN", "starting_structure": "a calculated one from the Materials Project"}, "ground_state": {"method": "r²SCAN", "program": "our DFT code", "energy_above_hull_meV_per_atom": 9, "magnetic_order": "none"}, "notes_on_the_results": {"notes": ["As the Fermi level rises through the gap, the defect's charge goes from +2 to +1, then 0, then −1. (+2/+1) lies 1.09 eV above the valence-band top and 6.40 eV below the conduction-band bottom. (+1/0) lies 5.42 eV above the valence-band top and 2.07 eV below the conduction-band bottom. (0/−1) lies 6.21 eV above the valence-band top and 1.28 eV below the conduction-band bottom.", "Counting from the valence-band top, the study from r²SCAN's energies, in the same gap, has (+2/+1) at 1.07 eV; (+1/0) at 5.38 eV; (0/−1) at 6.03 eV.", "At a charge of +1, it has 2 O at 1.95 Å. At a charge of 0, with one unpaired electron and 67% of the atoms' spin on one Cu, it has 1 O at 2.19 Å. At a charge of +2, with one unpaired electron and 76% of the atoms' spin on one Cu, it has 4 O at 1.95 to 2.00 Å, and one O atom has moved 0.7 Å towards it. At a charge of −1, it has 1 Si at 2.38 Å and 3 O at 2.78 to 2.88 Å.", "At a charge of +3, +2, +1 and 0 at least one starting structure didn't settle, or rearranged the whole cell, and is left out. Where Cu has a partly filled d or f shell, its levels are less sure, since its structures and spins come from semilocal functionals, and a hybrid too can misplace such a shell.", "HSE06 often makes so wide a gap too narrow, by a few tenths of an eV or, in the widest, by over 2 eV, so levels may lie further from one edge or both than is given, and one just inside the true gap may be missed.", "The remaining notes are on the crystal's structure and ground state.", "The crystal's relaxation began in space group P2_1 with 12 atoms in the primitive cell, and ended within 0.03 Å of the higher symmetry of space group C222_1.", "The crystal lies 9 meV per atom above another structure of this formula, a measured one (COD 9005017) in space group P3_221."], "on_the_method": {"known_error": "This sort of defect wasn't checked systematically, but donors' levels deeper than 0.1 eV were 0.3 eV from measured ones on average, and anion vacancies' 0.5 eV."}}, "run_times": {"this_property": ["Our DFT code, r²SCAN single point, 2 runs (12 atoms): 14 s (48 k-points) and 34 s (256 k-points) on 4 vCPUs (AMD EPYC).", "Our DFT code, HSE06 single point with band energies (12 atoms, 32 k-points, bands at 1 k-point): 30 s on 16 vCPUs (AMD EPYC).", "Our DFT code, r²SCAN single point with band energies (12 atoms, 108 k-points, bands at 4 k-points): 21 s on 4 vCPUs (AMD EPYC).", "Our DFT code, r²SCAN DFPT Γ-point phonons, permittivity and Born charges with their ground state (12 atoms, 48 k-points, further k-points of its own for the field's response): 19 s on 16 vCPUs (AMD EPYC).", "pydefect, finite-size charge corrections, 20 runs: 2 s each on 4 vCPUs (AMD EPYC), summing to 40 s.", "Its runs, timed or not, include those on the perfect crystal, and the semilocal search for the defect's structures."]}}